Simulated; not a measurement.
{"formula": "Fe3Am(BO3)4", "space_group": "C2", "property": "band gap", "method": {"name": "HSE06, without phonons or spin–orbit coupling", "program": "our DFT code", "known_error": "We have no test on such magnets, and in our tests on four magnetic dioxides of actinides HSE06 missed the measured gap by 0.3 eV on average."}, "notes": ["Whether the gap is direct is judged in the zone of the magnetic cell, which is twice as large as the crystal's primitive cell and folds its bands.", "With americium this gap may depend on the code: in our one test, of its diiodide, VASP's was 0.4 eV narrower than our DFT code's.", "Excitations within a partly filled d shell can absorb light far below this gap.", "Spin–orbit coupling, which is left out, splits a partly filled f shell, and may change this gap markedly.", "The remaining notes are on the crystal's structure and ground state.", "Nearly all the compounds of Am from which the hull is built are copies of like elements' compounds, so a missing competing phase is likelier than usual.", "A partly filled 5f shell has several states in r²SCAN, and a calculation can end in one that is up to 0.1 eV per atom above the lowest, with another gap and another ranking of the magnetic orders. An order of the 5f electrons can distort a crystal far more here than it really does: in our tests it strained a cubic one by 3.5%. In our tests against measurement, r²SCAN bound trivalent americium too weakly, by about 0.8 eV for each Am atom, and tetravalent by 0.4. So it can make americium divalent where it really isn't.", "The ground state's moments on americium are the spins alone, without the orbital moments that spin–orbit coupling brings. In trivalent americium, the usual kind, the orbital moment cancels the spin, so americium may really have no moment.", "r²SCAN puts the filled 5f levels of americium too high and the empty ones too low, so the real gap may be much wider than r²SCAN's, as it was by 1.5 to 2 eV in our tests of three dioxides.", "r²SCAN+U can choose the wrong magnetic order, or give one to a crystal that really has none."], "caution": "The crystal's structure or ground state is in some doubt; see the notes after the results.", "structure": {"cell": {"a": 7.668, "b": 9.44, "c": 6.141, "beta": 113.95}, "sites": [["Fe", "2a", 0, 0, 0], ["Fe", "4c", 0.2202, 0.3306, 0.5357], ["Am", "2a", 0, 0.5831, 0], ["B", "2b", 0, 0.0503, 0.5], ["B", "2b", 0, 0.6059, 0.5], ["B", "4c", 0.2214, 0.2793, 0.0531], ["O", "2b", 0, 0.1963, 0.5], ["O", "2b", 0, 0.4605, 0.5], ["O", "4c", 0.0707, 0.9783, 0.3574], ["O", "4c", 0.0989, 0.6737, 0.3901], ["O", "4c", 0.1705, 0.3644, 0.1975], ["O", "4c", 0.1939, 0.8355, 0.0883], ["O", "4c", 0.2076, 0.1338, 0.0468]], "relaxed_in": "r²SCAN+U (U = 2.5 eV on Fe)", "starting_structure": "a guess, made by putting other elements into another crystal's structure, with its cell estimated from like compounds, by learned potentials and a fit to DFT's volumes"}, "values": {"band_gap_eV": 3.22, "gap_type": "indirect", "least_direct_gap_eV": 3.27, "band_gap_with_spin_orbit_eV": null, "sizes_of_the_largest_moments_within_atomic_spheres_μB": {"Am": 5.46, "Fe": 4.06}}, "ground_state": {"method": "r²SCAN+U", "program": "our DFT code", "energy_above_hull_meV_per_atom": 15, "band_gap_eV": 0.81, "band_gap_with_spin_orbit_eV": 0.64, "magnetic_order": "antiferromagnetic"}, "notes_on_the_results": {"notes": ["HSE06 with spin–orbit coupling isn't set up here for magnets. The change that the coupling makes in r²SCAN+U would leave a gap of 3.04 eV, but what it does to this partly filled shell there needn't hold in HSE06.", "The remaining notes are on the crystal's structure and ground state.", "The crystal's relaxation began in space group R32 with 20 atoms in the primitive cell, and didn't keep that symmetry.", "The ground state's band edges weren't searched for again with spin–orbit coupling, so its gap with that may be too wide."]}, "run_times": {"this_property": ["Our DFT code, HSE06 single point with band energies, 2 runs (40 atoms, 18 k-points, bands at 4 k-points, spin-polarised): 6.5 to 16 min each on 16 vCPUs.", "Our DFT code, PBEsol+U single point, 2 runs (40 atoms, 9 k-points, spin-polarised): 42 to 48 s each on 4 vCPUs (Intel Xeon).", "Our DFT code, PBEsol+U search for the lowest filling of the orbitals (40 atoms, 9 k-points, spin-polarised, light settings): 3.7 min on 4 vCPUs (Intel Xeon).", "Together these used 6.3 vCPU-hours."]}}